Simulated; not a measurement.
{"film": "amorphous In–Ga–Zn oxide (In:Ga:Zn = 2:1:1)", "defect": "one added H", "method": "Plane-wave PAW DFT in VASP 6.6.1, with the potentials In_d, Ga_d_GW, Zn, O and H, at 450 eV, in a periodic amorphous cell of about 72 metal atoms, made self-consistent at the one k-point (¼, ¼, ¼). Each run begins with a rough one in PBEsol, which in a charged cell gives a BRMIX warning, as it starts from neutral atoms. Every run is a single point at a structure that r²SCAN relaxed in our DFT code, in a cell that a learned potential had quenched. A defect's structure is a minimum from a search about one site. It needn't be the lowest there, nor its charge the stable one. The cell has one defect for about 100 O, and a uniform background cancels any charge. Its O are matched to the perfect film's by the least movement, which also names any vacant site, and a distance from the defect is from the nearest of that site and its H. r²SCAN and LAK are meta-GGAs, and HSE06 is a screened hybrid. A shift is a core electron's binding energy, as XPS sees it, less its element's mean in the perfect cell. An initial-state shift has no hole, and is that of the depth of r²SCAN's 1s level, for the metals too. A shift with the hole comes from the cost in total energy of taking an electron from one atom's O 1s, In 3d, Ga 2p or Zn 2p shell and out of the cell, while the valence electrons relax, without spin, and the atoms and the other core electrons are held. That cost less the 1s level's depth is set against its mean over eight O, or two atoms of that metal, drawn at random from the perfect cell, and the difference is added to the initial-state shift. A defect's cell is aligned with the perfect one on the levels of the half of the atoms that lie furthest from the defect. The atoms described are any hydroxyl's O, the nearest metal to any H on metal and, where electrons are trapped, the nearby metal or pair of metals whose spheres gain most s electrons in r²SCAN. Beside an H, those must also match the metals that hold the electrons in our DFT code. If that leaves no O or no metal, the most changed one is added, which is that within 4 Å whose 1s level the defect moves most, up or down. In, Ga and Zn count as bonded to O within 2.65, 2.35 and 2.5 Å, and to H within 2.45, 2.2 and 2.25, and H to O within 1.3.", "film's_making": "The film is modelled by 8 cubic, periodic and stoichiometric cells of 171 atoms, with no surface and no hydrogen of their own. A learned potential cooled each from a melt, at 10 K/ps from 1,900 to 700 K, at no pressure. r²SCAN relaxed the cells to zero pressure, though a cube keeps a shear stress of about 1 GPa, and aged them: it put a vacancy (neutral, and +2) or a proton at each O, or a hydride beside each metal atom, relaxed, undid that and relaxed again, and kept any form that was over 0.04 eV lower with no O–O or metal–metal bond. A wider search can still find lower ones. A sputtered or ALD film isn't made so, and its structure may differ.", "known_errors": "An initial-state shift can have the wrong sign beside a defect: in our first 450 or so defects, r²SCAN's hole added 0.4 to 1.0 eV at a hydroxyl, and took 0.3 to 1.0 eV from a metal with trapped electrons, 0.2 ± 0.1 from a hydride's metal and 0.1 ± 0.2 from an O beside a vacancy. Beside a charged defect that was alone, with no free carriers, the shifts would be roughly 0.2 eV higher for each positive charge and lower for each negative one, which can be 100% of them, and that isn't added. The few drawn atoms leave the zero of the shifts with a hole unsure by about 0.04 eV, or 8% of a shift of 0.5 eV. In five defects' cells, a cutoff of 600 eV or four k-points moved r²SCAN's shifts by at most 0.01 eV, or 2% of their mean size. Between gases, such shifts were within about 5% of those of PySCF with all electrons, though each metal had only two or three gases. No larger cell was tried, and no second code has repeated a film.", "lab_check": "Against hydroxyls' measured O 1s shifts in eight crystalline hydroxides and oxyhydroxides, r²SCAN's were 14% (0.16 eV) off on average, mostly too small, which passes our bar of 25%. LAK's and HSE06's were 12% off. In amorphous InGaZnO₄, ZnGa₂O₄ and ZnAl₂O₄, seven separations of O 1s from a metal's line, less the same in that metal's own oxide, were 92% (0.23 eV) off in r²SCAN, which misses that bar, though the sources themselves scatter by 0.1 to 0.3 eV. The shifts of metal–metal bonds in GaSe and InSe had the right sign and were 33% too small, but are too few for a test. No shift at a vacancy or a hydride was checked.", "series": "XPS shifts: added H atoms in amorphous In–Ga–Zn oxide (In:Ga:Zn = 2:1:1)", "cell": {"name": "cell 4, site 159", "atoms_with_no_defect": "In36 Ga18 Zn18 O99", "side_Å": 13.0, "film's_density_g/cm³": 6.1}, "charge": "−1", "hydrogen_is": "H on metal", "atoms_within_4_Å_of_the_defect_or_described_below,_by_their_numbers_in_this_cell,_xyz_in_Å": "H 171: 0.00 0.00 0.00; Zn 65: -0.10 0.02 -1.64; In 13: 0.68 -1.40 1.23; In 3: -1.61 0.96 1.56; O 141: -1.95 -1.17 1.12; O 159: 2.52 -0.65 0.17; O 162: -0.64 2.56 0.48; O 104: -0.04 0.00 2.72; O 76: -1.83 -0.88 -1.97; Zn 71: -1.76 -2.17 -0.55; O 89: 0.64 1.79 -2.20; O 84: 0.16 -2.92 -0.18; O 126: 1.14 -1.24 -2.59; O 140: 2.43 2.36 0.29; Ga 39: 1.02 3.47 0.90; O 113: -3.34 1.76 0.65; Zn 55: 2.53 2.39 -1.61; In 6: -1.11 3.43 -1.37; In 20: 3.62 0.96 1.27; In 4: 3.22 -1.04 -2.08", "about_this_form": ["This form came from a search for H on metal, which usually isn't the lowest at this charge: in r²SCAN a hydroxyl beside a metal–metal bond is often lower.", "The film doesn't go back once this defect is undone, so its changes include a lasting rearrangement."], "atoms": [{"line": "O 1s of atom 76", "is": "the most changed O within 4 Å", "neighbours_(and_how_many_O_each_metal_has)": "Ga at 1.83 Å (4 O), Zn at 1.92 Å (4 O), Zn at 1.98 Å (3 O)", "from_the_defect_Å": 2.83, "in_the_perfect_film": "Ga at 1.88 Å (4 O), Zn at 1.94 Å (4 O), Zn at 2.14 Å (4 O), Zn at 2.20 Å (4 O)", "moved_from_there_Å": 0.64, "initial-state_shift_in_r²SCAN_eV": -0.54, "of_which_the_change_from_the_perfect_film_eV": -0.58, "shift_with_the_hole_eV": {"r²SCAN": -0.36, "LAK": -0.36, "HSE06": -0.41}}, {"line": "Zn 2p of atom 65", "is": "the nearest metal to an H on metal", "neighbours": "O at 1.98, 2.00 and 2.01 Å; H at 1.64 Å; nearest metal Zn at 2.96 Å", "from_the_defect_Å": 1.64, "in_the_perfect_film": "O at 1.89, 1.96, 2.03 and 2.20 Å; nearest metal Zn at 2.76 Å", "moved_from_there_Å": 0.14, "initial-state_shift_in_r²SCAN_eV": 0.32, "of_which_the_change_from_the_perfect_film_eV": 0.25, "shift_with_the_hole_eV": {"r²SCAN": 0.04, "LAK": 0.04, "HSE06": 0.04}}], "other_atoms_within_4_Å": {"columns": "the atom (and its neighbours), its distance from the defect in Å, its initial-state shift in r²SCAN, and the change in that from the perfect film, in eV", "rows": ["In 13 (6 O and 1 H, was 6 O) 1.98 0.42 0.34", "In 3 (6 O and 1 H, was 6 O) 2.44 -0.09 0.21", "O 141 (In3Zn, was In2Zn) 2.54 -0.82 -0.27", "O 159 (In4) 2.61 -0.23 -0.11", "O 162 (In2Ga) 2.68 -0.66 -0.03", "O 104 (In4) 2.72 0.32 0.18", "Zn 71 (4 O) 2.85 -0.15 -0.32", "O 89 (InGaZn2) 2.91 0.25 -0.04", "O 84 (In2Zn2) 2.93 0.16 0.08", "O 126 (In2Zn2) 3.09 0.14 0.35", "O 140 (InGaZn) 3.40 -0.47 -0.03", "Ga 39 (5 O) 3.73 -0.39 0.05", "O 113 (In2Zn2) 3.83 -0.28 -0.01", "Zn 55 (4 O) 3.83 -0.17 0.06", "In 6 (6 O) 3.85 0.10 -0.15", "In 20 (5 O) 3.95 -0.10 0.00", "In 4 (6 O) 3.97 -0.21 -0.03"]}, "initial-state_shifts_in_r²SCAN_of_the_cell's_99_O": {"mean_change_from_the_perfect_film_of_the_10_within_4_Å_eV": -0.05, "greatest_eV": {"here": 0.8, "at_the_same_sites_in_the_perfect_film": 0.83}, "number_over_+0.8_eV": {"here": 1, "at_the_same_sites_in_the_perfect_film": 1}}, "rough_addition_to_the_shifts_beside_the_defect_if_it_were_alone,_with_no_background_or_free_carriers,_as_a_point_charge_in_the_film's_calculated_static_permittivity_eV": -0.19, "mean_seconds_for_one_hole_on_16_vCPUs,_with_the_last_two_starting_from_r²SCAN's_orbitals": {"the start in PBEsol": 203, "r²SCAN": 382, "LAK": 462, "HSE06": 2530}, "run_times": ["r²SCAN ground state, with core levels and field gradients, in VASP, 2 runs (171 to 172 atoms): 593 to 772 s each on 16 vCPUs (AMD EPYC, Intel Xeon).", "single points with a core hole in r²SCAN, then LAK, then HSE06, in VASP, 2 runs (172 atoms): 3,209 to 3,948 s each on 16 vCPUs (AMD EPYC).", "LAK ground state, with core levels and field gradients, in VASP (172 atoms): 788 s on 16 vCPUs (AMD EPYC).", "HSE06 ground state, with core levels and field gradients, in VASP (172 atoms): 2,539 s on 16 vCPUs (AMD EPYC)."]}